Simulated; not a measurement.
{"formula": "Zr5NbC6", "space_group": "C2/m", "property": "Bader charges", "method": {"name": "r²SCAN, with Bader's analysis of the density", "program": "our DFT code", "known_error": "In our tests on over 100 crystals, our DFT code's and VASP's mean charges of an element differed by 0.01 e in the median, and by about 0.3 e at most, in perchlorates, where our DFT code's match a calculation with all the electrons."}, "notes": ["A Bader charge is not an oxidation state: in a salt it's usually smaller, and in an alloy it also counts how the atoms share the space.", "Our own script averages the atoms' charges, and gives any maximum of the density on a bond between two like atoms of a non-metal or metalloid to those atoms.", "Electrons between the atoms, as in an electride, count as an atom's unless the density has a maximum there."], "values": {"mean_charges_e": {"Zr": 1.99, "Nb": 1.9, "C": -1.98}, "mean_basin_volumes_Å3": {"Zr": 11.4, "Nb": 11.5, "C": 14.0}}, "structure": {"cell": {"a": 5.717, "b": 9.903, "c": 5.718, "beta": 109.47}, "sites": [["Zr", "2a", 0, 0, 0], ["Zr", "4g", 0, 0.3333, 0], ["Zr", "4h", 0, 0.1664, 0.5], ["Nb", "2d", 0, 0.5, 0.5], ["C", "4i", 0.2554, 0, 0.7461], ["C", "8j", 0.2451, 0.3366, 0.7453]], "relaxed_in": "r²SCAN", "starting_structure": "a calculated one from the Alexandria database"}, "ground_state": {"method": "r²SCAN", "program": "our DFT code", "energy_above_hull_meV_per_atom": 0, "magnetic_order": "none"}, "run_times": {"this_property": ["Our DFT code, r²SCAN single point with Bader charges (12 atoms, 576 k-points): 11 s on 16 vCPUs (AMD EPYC)."]}}